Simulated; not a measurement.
{"formula": "Ba19In9N9", "space_group": "C2/m", "property": "plasma frequency and Fermi velocity", "method": {"name": "r²SCAN+rVV10", "program": "The DFT code and BoltzTraP2 26.3.1", "known_error": "In our tests on 28 metals, its plasma frequencies missed the measured ones by 13% in the median and were mostly too high, most of all in the magnets Fe and FeSn, at 1.7 and 2.6 times the measured."}, "notes": ["BoltzTraP2 interpolated the bands from 211 irreducible k-points. The sums over the Fermi surface are at 300 K, without spin–orbit coupling. The plasma frequency is Drude's, unscreened. All electrons are taken to have one mean free path λ, which isn't calculated. Correlations that make electrons heavier are left out."], "caution": "The crystal's structure or ground state is in some doubt; see the notes after the results.", "structure": {"cell": {"a": 57.218, "b": 7.945, "c": 10.031, "beta": 97.13}, "sites": [["Ba", "4g", 0, 0.2301, 0], ["Ba", "4i", 0.0245, 0, 0.3697], ["Ba", "4i", 0.0595, 0, 0.8624], ["Ba", "4i", 0.1151, 0, 0.3198], ["Ba", "4i", 0.1419, 0, 0.6861], ["Ba", "4i", 0.1724, 0, 0.198], ["Ba", "4i", 0.212, 0, 0.6329], ["Ba", "4i", 0.2484, 0, -0.0002], ["Ba", "4i", 0.2865, 0, 0.3559], ["Ba", "8j", 0.0641, 0.2264, 0.1814], ["Ba", "8j", 0.082, 0.2417, 0.5723], ["Ba", "8j", 0.1184, 0.2251, 0.9542], ["Ba", "8j", 0.1909, 0.2386, 0.938], ["Ba", "8j", 0.232, 0.246, 0.32], ["In", "4i", 0.3332, 0, 0.7881], ["In", "4i", 0.3617, 0, 0.3568], ["In", "4i", 0.3815, 0, 0.6734], ["In", "4i", 0.4448, 0, 0.1418], ["In", "4i", 0.4766, 0, 0.6056], ["In", "8j", 0.0227, 0.3112, 0.66], ["In", "8j", 0.1627, 0.3008, 0.4559], ["N", "4i", 0.0294, 0, 0.104], ["N", "4i", 0.0724, 0, 0.3897], ["N", "4i", 0.0932, 0, 0.0813], ["N", "4i", 0.0983, 0, 0.7339], ["N", "4i", 0.1538, 0, 0.939], ["N", "4i", 0.2104, 0, 0.1083], ["N", "4i", 0.2465, 0, 0.4856], ["N", "8j", 0.2275, 0.245, 0.8045]], "relaxed_in": "r²SCAN+rVV10", "starting_structure": "a measured one from the Crystallography Open Database"}, "values": {"plasma_frequency_eV": 0.65, "rms_fermi_velocity_1e5_m_per_s": 1.2, "resistivity_times_mean_free_path_1e-16_ohm_m2": 161, "lowest_plasma_frequency_eV": 0.32, "highest_plasma_frequency_eV": 0.99, "resistivity_times_mean_free_path_along_best_axis_1e-16_ohm_m2": 76.0, "resistivity_times_mean_free_path_along_worst_axis_1e-16_ohm_m2": 540}, "ground_state": {"method": "r²SCAN+rVV10", "program": "dft", "energy_above_hull_meV_per_atom": 8, "magnetic_order": "none"}, "notes_on_the_results": {"notes": ["The plasma frequency is 0.99 eV along b, 0.45 along c and 0.32 normal to the bc plane, with a root mean square of 0.65. On their own k-mesh, these sums have 0.35 states per eV and atom at the Fermi level.", "The resistivity times λ is 76.0 × 10⁻¹⁶ Ω m² along b, 272 along c and 540 normal to the bc plane, with a harmonic mean of 161.", "The remaining notes are on the crystal's structure and ground state.", "Learned potentials relaxed some other structures of this formula and put them higher, and DFT didn't calculate them, so one may still be lower."]}, "run_times": {"this_property": ["r²SCAN+rVV10 single point with band energies, 7 runs (74 atoms, 25 k-points): from 72 s (bands at 16 k-points) to 21 min (bands at 320 k-points) on 16 vCPUs, summing to 62 min.", "BoltzTraP2, band interpolation and Boltzmann transport, 4 runs (74 atoms, 20 bands): from 2 s (16 irreducible k-points) to 2 s (211 irreducible k-points) on 4 vCPUs (AMD EPYC), summing to 8 s.", "Together these used 17 vCPU-hours."]}}